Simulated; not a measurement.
{"formula": "VCrIrAl", "space_group": "F-43m", "property": "magnetic ground state among collinear orders", "method": {"name": "r²SCAN", "program": "dft", "known_error": "On metals of V to Ni other than oxides and halides in our tests, it told rightly whether a magnet has a net moment or is an antiferromagnet in 82 of 96, made strong magnets' net moments 14% too large on average, and gave moments to 13 of 22 that have no magnetic order. Its competing phases and elements may have used any of our builds. Put on one zero, their energies agreed within 0.13 meV per atom in nine of ten, but about one magnetic run in fifty ended in another state."}, "notes": ["The moments are spins alone, and a site's is that within a sphere whose radius is about 0.4 of its atom's shortest bond.", "The values with spin–orbit coupling rest on a further run, with no atom moved and the spins started along c. All the others leave it out.", "r²SCAN puts the magnetic metals Cr, Fe and Co too low in energy beside many of their compounds, so one that has been made can seem unstable, most of all where that element is among its competing phases.", "r²SCAN can give a metal moments that are too large, or that the real one lacks, and can choose the wrong order."], "caution": "Some of these results are doubtful; see the notes after them.", "structure": {"cell": {"a": 5.981}, "sites": [["V", "4a", 0, 0, 0], ["Cr", "4c", 0.25, 0.25, 0.25], ["Ir", "4d", 0.75, 0.75, 0.75], ["Al", "4b", 0.5, 0.5, 0.5]], "relaxed_in": "r²SCAN", "starting_structure": "a calculated one from the Open Quantum Materials Database"}, "values": {"magnetic_order": "ferrimagnetic", "kind_of_order_is_decided_in_this_method": true, "net_moment_μB_per_formula_unit": 1.0, "magnetisation_T": 0.22, "site_moments_μB": {"V": -1.13, "Cr": 2.01, "Ir": 0.1}, "spin_polarisation_at_fermi_level_percent": -100, "whole_band_gap_of_the_insulating_spin_eV": 0.66, "with_spin_orbit": {"sizes_of_spin_moments_μB": {"V": 1.13, "Cr": 2.01}, "net_spin_moment_μB_per_formula_unit": 1.0}, "without_it_on_the_same_k_points": {"sizes_of_spin_moments_μB": {"V": 1.14, "Cr": 2.02}, "net_spin_moment_μB_per_formula_unit": 1.0}, "list_of_orders": [{"order": "the ground state's order (spins opposed in all of the Cr–V pairs at 2.59 Å and none of the Cr–Cr pairs at 4.23 Å)", "energy_meV_per_magnetic_atom": 0}, {"order": "spins opposed in 3/4 of the Cr–V pairs at 2.59 Å and half of the Cr–Cr pairs at 4.23 Å (0.7 μB on V)", "energy_meV_per_magnetic_atom": 108}, {"order": "spins opposed in 2/3 of the Cr–Cr pairs at 4.23 Å (no moment on V and 1.5 μB on Cr)", "energy_meV_per_magnetic_atom": 121}]}, "ground_state": {"method": "r²SCAN", "program": "dft", "energy_above_hull_meV_per_atom": 48}, "notes_on_the_results": {"notes": ["By their coarse meshes of k-points, the list's energies can be several meV off.", "The polarisation is averaged over about 0.1 eV, and is negative since it favours the minority spin.", "Spins are opposed in all of the Cr–V pairs at 2.59 Å.", "This is the lowest state found from 13 collinear starts. The list's distances and energies, per V or Cr atom, are from rougher runs with fewer k-points, on the structure relaxed from parallel spins. Some spins of a parallel start turned over by themselves, so there is no relaxed parallel state to compare with. The list leaves out the state without moments, which lies at +186.", "It is a half-metal, with its gap in the majority spin."]}}